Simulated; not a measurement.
{"formula": "C9H10EuNO12", "space_group": "P-1", "property": "electric field gradients and quadrupole couplings", "method": {"name": "r²SCAN+rVV10", "program": "dft", "known_error": "In our tests on 74 crystals, none a known magnet or with a U, 83 quadrupole couplings lay typically 10% from the measured ones, but small ones can be far off, and in four salts with nearly degenerate d orbitals Fe's Mössbauer splittings were mostly 1.6 to 3 times too large."}, "notes": ["The gradients are for atoms at rest. Vzz is the tensor's principal value of largest size. A coupling is the size of eQVzz/h, for the isotope's tabulated quadrupole moment Q (Stone, IAEA, INDC(NDS)-0833, 2021). A site's number counts its element's sites in the structure's order.", "Spin–orbit coupling is left out, which can move the gradients at and beside Eu. In our tests it moved some heavy elements' by next to nothing, and Bi's in Bi₂Se₃ by over half.", "The gradients are those of the magnetic state, whose order, uneven filling of the orbitals or slight distortion can give a site a gradient or an asymmetry that the structure's symmetry forbids. Where it makes a site's atoms differ, the largest is given. An NQR line leaves out the hyperfine field of that order, which would split it.", "Our tests had no ²H, and no ¹⁴N in a molecule. Where water or a CH₃, NH₃ or NH₄ group turns, a measured coupling is an average, and can be far smaller.", "The remaining notes are on the crystal's structure and ground state.", "r²SCAN puts Eu's filled 4f levels too high, which narrows the gap of a compound of divalent Eu or closes it, and its volume can be 5% too small. It also binds trivalent Eu too weakly, by about 0.6 eV for each Eu atom beyond its usual error, in our test against measurement.", "Beside the open 4f shell of trivalent Ce, Eu or Yb, the gap in r²SCAN+rVV10 usually opens at the 4f levels, and was 4 to 8 times too narrow in our tests on five oxides.", "r²SCAN+rVV10 can choose the wrong magnetic order, or give one to a crystal that really has none."], "caution": "Some of these results are doubtful; see the notes after them.", "structure": {"cell": {"a": 8.688, "b": 9.438, "c": 8.945, "alpha": 75.24, "beta": 86.19, "gamma": 66.82}, "sites": [["N", "2i", 0.0491, 0.2379, 0.4469], ["H", "2i", 0.2107, 0.95, 0.924], ["H", "2i", 0.2131, 0.6489, -0.0018], ["H", "2i", 0.2417, 1.0055, 0.0653], ["H", "2i", 0.3618, 0.608, 0.8229], ["H", "2i", 0.3666, 0.6924, 0.3479], ["H", "2i", 0.3063, 0.2621, -0.0659], ["H", "2i", 0.3346, 0.4555, 0.9327], ["H", "2i", 0.4097, 0.0295, 0.849], ["H", "2i", 0.4375, 0.1337, 0.6879], ["H", "2i", 0.5057, 0.8112, 1.004], ["Eu", "2i", 0.3224, 0.1864, 0.3115], ["C", "2i", -0.0117, 0.1187, 0.2652], ["C", "2i", 0.0227, 0.2976, 0.5701], ["C", "2i", 0.0651, 0.8015, 0.6035], ["C", "2i", 0.1275, 0.6723, 0.354], ["C", "2i", 0.1587, 0.6065, 0.2145], ["C", "2i", 0.1744, 0.3055, 0.6335], ["C", "2i", 0.2181, 0.7784, 0.5328], ["C", "2i", 0.2494, 0.7111, 0.4067], ["C", "2i", 0.35, 0.8209, 0.5878], ["O", "2i", 0.1017, 0.9408, 0.7728], ["O", "2i", 0.1694, 0.3265, 0.7649], ["O", "2i", 0.1666, 0.7073, 0.0904], ["O", "2i", 0.128, 0.1161, 0.2079], ["O", "2i", 0.186, 0.4658, 0.2234], ["O", "2i", 0.2978, 0.9584, 0.981], ["O", "2i", 0.2819, 0.5704, 0.886], ["O", "2i", 0.3022, 0.2765, 0.5485], ["O", "2i", 0.3695, 0.9448, 0.5156], ["O", "2i", 0.4485, 0.7216, 0.6986], ["O", "2i", 0.3793, 0.2562, 0.0168], ["O", "2i", 0.4954, 0.0408, 0.7732]], "relaxed_in": "r²SCAN+rVV10", "starting_structure": "a measured one from the Crystallography Open Database"}, "values": {"sites": {"N": {"Vzz_1e21_V_per_m2": -8.29, "asymmetry": 0.27, "Vzz_axis": "at 60° to its shortest bond (to C)", "isotope": "14N", "quadrupole_coupling_size_MHz": 4.1, "highest_NQR_line_MHz": 3.35}, "H1": {"Vzz_1e21_V_per_m2": 3.5, "asymmetry": 0.12, "isotope": "2H", "quadrupole_coupling_size_MHz": 0.242, "highest_NQR_line_MHz": 0.189}, "H2": {"Vzz_1e21_V_per_m2": 1.06, "asymmetry": 0.32, "isotope": "2H", "quadrupole_coupling_size_MHz": 0.073, "highest_NQR_line_MHz": 0.061}, "H3": {"Vzz_1e21_V_per_m2": 3.56, "asymmetry": 0.11, "isotope": "2H", "quadrupole_coupling_size_MHz": 0.246, "highest_NQR_line_MHz": 0.191}, "H4": {"Vzz_1e21_V_per_m2": 3.26, "asymmetry": 0.12, "isotope": "2H", "quadrupole_coupling_size_MHz": 0.225, "highest_NQR_line_MHz": 0.176}, "H5": {"Vzz_1e21_V_per_m2": 2.79, "asymmetry": 0.07, "isotope": "2H", "quadrupole_coupling_size_MHz": 0.193, "highest_NQR_line_MHz": 0.148}, "H6": {"Vzz_1e21_V_per_m2": 3.34, "asymmetry": 0.11, "isotope": "2H", "quadrupole_coupling_size_MHz": 0.231, "highest_NQR_line_MHz": 0.18}, "H7": {"Vzz_1e21_V_per_m2": 3.3, "asymmetry": 0.11, "isotope": "2H", "quadrupole_coupling_size_MHz": 0.228, "highest_NQR_line_MHz": 0.178}, "H8": {"Vzz_1e21_V_per_m2": 2.91, "asymmetry": 0.13, "isotope": "2H", "quadrupole_coupling_size_MHz": 0.201, "highest_NQR_line_MHz": 0.157}, "H9": {"Vzz_1e21_V_per_m2": 3.24, "asymmetry": 0.14, "isotope": "2H", "quadrupole_coupling_size_MHz": 0.224, "highest_NQR_line_MHz": 0.176}, "H10": {"Vzz_1e21_V_per_m2": 3.16, "asymmetry": 0.11, "isotope": "2H", "quadrupole_coupling_size_MHz": 0.218, "highest_NQR_line_MHz": 0.17}, "Eu": {"Vzz_1e21_V_per_m2": null}, "C1": {"Vzz_1e21_V_per_m2": 3.45, "asymmetry": 0.37}, "C2": {"Vzz_1e21_V_per_m2": 2.44, "asymmetry": 0.66}, "C3": {"Vzz_1e21_V_per_m2": 2.45, "asymmetry": 0.63}, "C4": {"Vzz_1e21_V_per_m2": 2.75, "asymmetry": 0.28}, "C5": {"Vzz_1e21_V_per_m2": 3.79, "asymmetry": 0.42}, "C6": {"Vzz_1e21_V_per_m2": 3.37, "asymmetry": 0.34}, "C7": {"Vzz_1e21_V_per_m2": 2.71, "asymmetry": 0.27}, "C8": {"Vzz_1e21_V_per_m2": 3.3, "asymmetry": 0.13}, "C9": {"Vzz_1e21_V_per_m2": 3.75, "asymmetry": 0.24}, "O1": {"Vzz_1e21_V_per_m2": -13.9, "asymmetry": 0.25, "isotope": "17O", "quadrupole_coupling_size_MHz": 8.63, "highest_NQR_line_MHz": 2.56}, "O2": {"Vzz_1e21_V_per_m2": -13.7, "asymmetry": 0.27, "isotope": "17O", "quadrupole_coupling_size_MHz": 8.47, "highest_NQR_line_MHz": 2.5}, "O3": {"Vzz_1e21_V_per_m2": 10.9, "asymmetry": 0.41, "isotope": "17O", "quadrupole_coupling_size_MHz": 6.75, "highest_NQR_line_MHz": 1.97}, "O4": {"Vzz_1e21_V_per_m2": 10.4, "asymmetry": 0.99, "isotope": "17O", "quadrupole_coupling_size_MHz": 6.44, "highest_NQR_line_MHz": 1.7}, "O5": {"Vzz_1e21_V_per_m2": -13.4, "asymmetry": 0.54, "isotope": "17O", "quadrupole_coupling_size_MHz": 8.29, "highest_NQR_line_MHz": 2.37}, "O6": {"Vzz_1e21_V_per_m2": -13.2, "asymmetry": 0.72, "isotope": "17O", "quadrupole_coupling_size_MHz": 8.16, "highest_NQR_line_MHz": 2.26}, "O7": {"Vzz_1e21_V_per_m2": -12.6, "asymmetry": 0.75, "isotope": "17O", "quadrupole_coupling_size_MHz": 7.78, "highest_NQR_line_MHz": 2.14}, "O8": {"Vzz_1e21_V_per_m2": -11.0, "asymmetry": 0.92, "isotope": "17O", "quadrupole_coupling_size_MHz": 6.8, "highest_NQR_line_MHz": 1.82}, "O9": {"Vzz_1e21_V_per_m2": -11.5, "asymmetry": 0.74, "isotope": "17O", "quadrupole_coupling_size_MHz": 7.14, "highest_NQR_line_MHz": 1.97}, "O10": {"Vzz_1e21_V_per_m2": -10.1, "asymmetry": 0.88, "isotope": "17O", "quadrupole_coupling_size_MHz": 6.25, "highest_NQR_line_MHz": 1.68}, "O11": {"Vzz_1e21_V_per_m2": -12.1, "asymmetry": 0.86, "isotope": "17O", "quadrupole_coupling_size_MHz": 7.5, "highest_NQR_line_MHz": 2.03}, "O12": {"Vzz_1e21_V_per_m2": -11.5, "asymmetry": 0.87, "isotope": "17O", "quadrupole_coupling_size_MHz": 7.1, "highest_NQR_line_MHz": 1.92}}}, "ground_state": {"method": "r²SCAN+rVV10", "program": "dft", "energy_above_hull_meV_per_atom": 112, "magnetic_order": "ferromagnetic", "kind_of_order_is_decided_in_this_method": false}, "notes_on_the_results": {"notes": ["In 10²¹ V/m², Vzz comes out as +13.4 (asymmetry 0.83) at Eu. That isn't given as a value, since the f shell isn't half full, and this calculation can't be relied on for which of its orbitals are filled.", "By Löwdin's projections, N's p orbital along the axis of Vzz holds 1.54 electrons, and the two across it 1.17 each on average. These counts move charge from anions to cations, so they compare only between sites with like neighbours, and to about 0.03 electron. In our tests such counts followed large changes of a gradient, but not always those of about 10%.", "Where the asymmetry is near 1, Vzz's sign and axis say little.", "The remaining notes are on the crystal's structure and ground state.", "The crystal's relaxation moved far from the starting structure.", "Its Eu has a moment of about 6 μB, which marks it as trivalent, or nearly so. The real trivalent ion has no moment in its ground state, since its orbital moment, which is left out here, cancels its spin. r²SCAN+rVV10 also puts its one empty majority-spin 4f level at or just above the Fermi level, which closes any real gap or makes it far too narrow.", "The magnetic order is undecided, since the lowest states are too close to rank with confidence."]}, "run_times": {"this_property": ["r²SCAN+rVV10 single point with electric field gradients (66 atoms, 80 k-points, spin-polarised): 4.0 min on 16 vCPUs (AMD EPYC).", "r²SCAN+rVV10 single point (66 atoms, 80 k-points, spin-polarised): 6.8 min on 16 vCPUs (AMD EPYC).", "Together these used 2.9 vCPU-hours."]}}